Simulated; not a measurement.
{"material": "PbFI on WS₂", "family": "stacked monolayers of unlike semiconductors", "design": {"first": "WS2", "second": "PbFI"}, "what": "The band offsets of one monolayer on another. The barrier for an electron is the second sheet's conduction edge less the first's, and for a hole the first's valence edge less the second's. Where a sheet's two faces are of different elements, the one named last faces the other sheet. A polar sheet's free structure may be given either way up. No sheet's stability was tested. Structures are Cartesian, in Å.", "method": "Each free sheet is relaxed in r²SCAN+rVV10 within its structure type, after a rough relaxation in PBEsol. Its band edges against the vacuum are HSE06's, with r²SCAN's shift by spin–orbit coupling. A slightly strained common cell, relaxed in r²SCAN+rVV10, adds the dipole that joining makes. It stands for a twisted or incommensurate stack, on which the spacing and binding depend. The sheets' mixing of states and screening of each other are left out, as are excitons, and an alloy is one ordered cell. All is in VASP, without spin polarisation.", "check_against_measurements": {"summary": "No barrier for electrons was scored against a measurement in this family. Five between dichalcogenides of Mo, W or Pt were missed by 0.07 eV on average (Baranowski 2017, Li 2021, Catanzaro 2023, Zhao 2024, Zhang 2025). The one that was found for another sheet, from MoS₂ into BN, is converted from two measurements for holes that disagree (Xing 2020, Huberich 2026), and the calculation is 1.3 eV under their mean. The barrier for holes failed its check, mostly through doubtful measurements that it missed by up to 2.8 eV, as from WSe₂ into SnS₂ (Zribi 2019). It was 0.4 to 0.5 eV too small into BN from three dichalcogenides (Ulstrup 2019, Sushko 2020, Magorrian 2022), and 0.4 too large from MoSe₂ into PbI₂ (Xiao 2020). From WS₂ into GaS it is 0.97 eV, against 0.58 for stoichiometric GaS and 0.92 for a sulphur-poor film (Lu 2021). The least change below is a guess from those misses. No binding energy was checked.", "properties": {"barrier for electrons": {"bar": "unchecked", "least_change_taken_as_resolved": "0.6 eV"}}, "failed": {"barrier for holes": "an error in a change of 1.12 eV, against a bar of 0.35 and 1.07 for predicting no change, mostly through three doubtful measurements among nine"}}, "caution": "Some of these results are doubtful; see the notes after them.", "first": {"name": "WS2", "formula": "WS2", "structure_type": "trigonal prisms, like MoS₂", "edges_against_the_facing_vacuum_eV": {"r2SCAN": {"valence": -5.894, "conduction": -3.929}, "HSE06": {"valence": -6.093, "conduction": -3.777}, "HSE06_with_spin_orbit_shift": {"valence": -5.878, "conduction": -3.834}}, "edges_in_this_cell's_zone": ["K", "K"], "gap_eV": 2.044, "least_direct_gap_eV": 2.044, "vacuum_rise_from_far_to_facing_side_eV": -0.0, "before_relaxing": {"symbols": ["S", "W", "S"], "cell": [[3.1702, 0.0, 0.0], [-1.5851, 2.745474, 0.0], [0.0, 0.0, 17.166287]], "positions": [[0.0, 1.830316, 7.0], [0.0, 0.0, 8.583144], [0.0, 1.830316, 10.166287]]}, "relaxed": {"symbols": ["S", "W", "S"], "cell": [[3.173337, 0.0, 0.0], [-1.586668, 2.74819, 0.0], [0.0, 0.0, 17.126216]], "positions": [[-0.0, 1.832127, 7.0], [-0.0, 0.0, 8.563108], [-0.0, 1.832127, 10.126216]]}}, "second": {"name": "PbFI", "formula": "PbIF", "structure_type": "square, like PbFCl", "edges_against_the_facing_vacuum_eV": {"r2SCAN": {"valence": -6.856, "conduction": -4.096}, "HSE06": {"valence": -7.173, "conduction": -3.957}, "HSE06_with_spin_orbit_shift": {"valence": -6.892, "conduction": -4.119}}, "edges_in_this_cell's_zone": ["0.31 Å⁻¹ from Γ", "Γ"], "gap_eV": 2.774, "least_direct_gap_eV": 3.157, "vacuum_rise_from_far_to_facing_side_eV": 0.0, "before_relaxing": {"symbols": ["I", "Pb", "F", "F", "Pb", "I"], "cell": [[3.944, 0.0, 0.0], [0.0, 3.944, 0.0], [0.0, 0.0, 20.2392]], "positions": [[0.0, 1.972, 7.0], [1.972, 0.0, 8.89], [0.0, 0.0, 10.1196], [1.972, 1.972, 10.1196], [0.0, 1.972, 11.3492], [1.972, 0.0, 13.2392]]}, "relaxed": {"symbols": ["I", "Pb", "F", "F", "Pb", "I"], "cell": [[4.173174, 0.0, 0.0], [0.0, 4.173174, 0.0], [0.0, 0.0, 20.123695]], "positions": [[0.0, 2.086587, 7.0], [2.086587, 0.0, 8.608933], [0.0, 0.0, 10.061847], [2.086587, 2.086587, 10.061847], [0.0, 2.086587, 11.514761], [2.086587, 0.0, 13.123695]]}}, "alignment": "type II, with electrons in PbFI and holes in WS₂, 1.66 eV apart", "barriers_from_first_into_second_eV": {"electron": -0.381, "hole": 1.11}, "stack": {"principal_strains": [[0.0172, -0.017], [0.018, -0.0163]], "spacing_A": 3.599, "rigid_binding_meV_per_A2": 13.04, "rise_of_second_sheet_by_the_dipole_eV": -0.096, "before_relaxing": {"symbols": ["S", "W", "S", "S", "W", "S", "S", "W", "S", "S", "W", "S", "S", "W", "S", "S", "W", "S", "S", "W", "S", "S", "W", "S", "S", "W", "S", "S", "W", "S", "S", "W", "S", "S", "W", "S", "I", "Pb", "F", "F", "Pb", "I", "I", "Pb", "F", "F", "Pb", "I", "I", "Pb", "F", "F", "Pb", "I", "I", "Pb", "F", "F", "Pb", "I", "I", "Pb", "F", "F", "Pb", "I", "I", "Pb", "F", "F", "Pb", "I"], "cell": [[9.426227, 0.0, 0.0], [-3.449999, 11.1002, 0.0], [0.0, 0.0, 26.786911]], "positions": [[4.533492, 6.475116, 7.0], [4.482171, 8.32515, 8.563108], [4.533492, 6.475116, 10.126216], [6.181511, 3.700066, 7.0], [6.13019, 5.5501, 8.563108], [6.181511, 3.700066, 10.126216], [7.829529, 0.925016, 7.0], [7.778208, 2.77505, 8.563108], [7.829529, 0.925016, 10.126216], [1.391416, 6.475116, 7.0], [1.340095, 8.32515, 8.563108], [1.391416, 6.475116, 10.126216], [3.039435, 3.700066, 7.0], [2.988114, 5.5501, 8.563108], [3.039435, 3.700066, 10.126216], [4.687454, 0.925016, 7.0], [4.636133, 2.77505, 8.563108], [4.687454, 0.925016, 10.126216], [2.885473, 9.250167, 7.0], [6.284151, 0.0, 8.563108], [2.885473, 9.250167, 10.126216], [-1.750659, 6.475116, 7.0], [-1.80198, 8.32515, 8.563108], [-1.750659, 6.475116, 10.126216], [-0.102641, 3.700066, 7.0], [-0.153962, 5.5501, 8.563108], [-0.102641, 3.700066, 10.126216], [1.545378, 0.925016, 7.0], [1.494057, 2.77505, 8.563108], [1.545378, 0.925016, 10.126216], [-0.256602, 9.250167, 7.0], [3.142076, 0.0, 8.563108], [-0.256602, 9.250167, 10.126216], [6.027549, 9.250167, 7.0], [0.0, 0.0, 8.563108], [6.027549, 9.250167, 10.126216], [2.435614, 8.49515, 19.786911], [-0.418961, 7.570134, 18.177978], [0.577077, 9.420167, 16.725064], [1.439576, 6.645117, 16.725064], [2.435614, 8.49515, 15.27215], [-0.418961, 7.570134, 13.663216], [6.15269, 6.645117, 19.786911], [3.298114, 5.7201, 18.177978], [4.294152, 7.570134, 16.725064], [5.156652, 4.795083, 16.725064], [6.15269, 6.645117, 15.27215], [3.298114, 5.7201, 13.663216], [0.443538, 4.795083, 19.786911], [7.01519, 3.870067, 18.177978], [-1.414999, 5.7201, 16.725064], [-0.5525, 2.94505, 16.725064], [0.443538, 4.795083, 15.27215], [7.01519, 3.870067, 13.663216], [4.160614, 2.94505, 19.786911], [1.306038, 2.020033, 18.177978], [2.302076, 3.870067, 16.725064], [3.164576, 1.095017, 16.725064], [4.160614, 2.94505, 15.27215], [1.306038, 2.020033, 13.663216], [7.877689, 1.095017, 19.786911], [5.023114, 0.17, 18.177978], [6.019152, 2.020033, 16.725064], [3.431652, 10.345184, 16.725064], [7.877689, 1.095017, 15.27215], [5.023114, 0.17, 13.663216], [-1.281461, 10.345184, 19.786911], [5.29019, 9.420167, 18.177978], [0.31, 0.17, 16.725064], [-2.277499, 8.49515, 16.725064], [-1.281461, 10.345184, 15.27215], [5.29019, 9.420167, 13.663216]]}, "relaxed": {"symbols": ["S", "W", "S", "S", "W", "S", "S", "W", "S", "S", "W", "S", "S", "W", "S", "S", "W", "S", "S", "W", "S", "S", "W", "S", "S", "W", "S", "S", "W", "S", "S", "W", "S", "S", "W", "S", "I", "Pb", "F", "F", "Pb", "I", "I", "Pb", "F", "F", "Pb", "I", "I", "Pb", "F", "F", "Pb", "I", "I", "Pb", "F", "F", "Pb", "I", "I", "Pb", "F", "F", "Pb", "I", "I", "Pb", "F", "F", "Pb", "I"], "cell": [[9.426227, 0.0, 0.0], [-3.449999, 11.1002, 0.0], [0.0, 0.0, 26.849081]], "positions": [[4.535577, 6.476926, 7.002125], [4.476715, 8.321385, 8.564293], [4.53935, 6.478779, 10.128287], [6.18547, 3.702405, 7.000069], [6.124073, 5.546521, 8.562074], [6.180474, 3.702023, 10.120167], [7.832122, 0.927131, 7.003867], [7.772315, 2.771264, 8.566684], [7.831533, 0.927624, 10.135356], [1.394681, 6.476891, 7.003518], [1.334103, 8.321345, 8.566997], [1.393631, 6.477239, 10.131505], [3.040856, 3.703415, 7.002519], [2.982186, 5.545975, 8.568224], [3.043286, 3.7007, 10.132296], [4.692081, 0.926976, 7.0], [4.629538, 2.771964, 8.559672], [4.687079, 0.931491, 10.120139], [2.886939, 9.25289, 7.00322], [6.278555, -0.003639, 8.567203], [2.888788, 9.251755, 10.13272], [-1.746364, 6.477326, 7.001661], [-1.805493, 8.320908, 8.563728], [-1.751123, 6.475894, 10.12923], [-0.100698, 3.70264, 7.003285], [-0.159764, 5.546426, 8.566452], [-0.098858, 3.703182, 10.131874], [1.547586, 0.92702, 7.0012], [1.488383, 2.770438, 8.566613], [1.549859, 0.922813, 10.124706], [-0.25282, 9.252001, 7.001503], [3.136345, -0.004193, 8.561053], [-0.253167, 9.255458, 10.129894], [6.030417, 9.252678, 7.00084], [-0.006089, -0.004265, 8.564451], [6.034823, 9.250975, 10.120623], [2.435739, 8.495277, 19.849081], [-0.418597, 7.569749, 18.237477], [0.577869, 9.419255, 16.787799], [1.440788, 6.644304, 16.784643], [2.435505, 8.495687, 15.334722], [-0.41827, 7.569757, 13.722183], [6.152891, 6.645026, 19.849061], [3.297575, 5.720355, 18.237435], [4.293411, 7.569231, 16.78769], [5.155478, 4.794499, 16.784356], [6.152721, 6.644977, 15.335361], [3.295922, 5.718652, 13.723031], [0.443553, 4.794945, 19.849061], [7.015451, 3.870244, 18.237585], [-1.415805, 5.720151, 16.788047], [-0.552774, 2.944344, 16.785188], [0.443918, 4.794593, 15.334486], [7.020013, 3.871209, 13.729334], [4.160714, 2.945131, 19.849064], [1.305969, 2.020169, 18.237604], [2.303958, 3.868905, 16.788061], [3.165682, 1.09407, 16.784329], [4.159491, 2.945791, 15.335345], [1.305347, 2.024554, 13.726154], [7.877866, 1.094885, 19.849048], [5.02307, 0.169923, 18.237514], [6.018054, 2.019517, 16.787646], [3.430652, 10.344801, 16.785105], [7.877562, 1.094903, 15.335339], [5.024984, 0.165507, 13.72939], [-1.281466, 10.345052, 19.849019], [5.289943, 9.42028, 18.237628], [0.309888, 0.169673, 16.787632], [-2.277674, 8.494827, 16.784588], [-1.280762, 10.344863, 15.335636], [5.28552, 9.420928, 13.730851]]}}, "notes_on_the_results": {"warnings": ["One barrier is too near zero for this method to settle the type of alignment."]}, "run_times": ["r²SCAN+rVV10 relaxation of a free sheet in VASP, on 10×10 k-points (3 atoms): 177 s on 16 vCPUs (AMD EPYC).", "r²SCAN and HSE06 bands of a free sheet in VASP, on 18×18 k-points (3 atoms): 328 s on 16 vCPUs (AMD EPYC).", "r²SCAN bands of a free sheet with spin–orbit coupling in VASP, on 36×36 k-points (3 atoms): 400 s on 16 vCPUs (AMD EPYC).", "r²SCAN+rVV10 relaxation of a free sheet in VASP, on 8×8 k-points (6 atoms): 1,431 s on 16 vCPUs (AMD EPYC).", "r²SCAN and HSE06 bands of a free sheet in VASP, on 12×12 k-points (6 atoms): 859 s on 16 vCPUs (AMD EPYC).", "r²SCAN bands of a free sheet with spin–orbit coupling in VASP, on 24×24 k-points (6 atoms): 965 s on 16 vCPUs (AMD EPYC).", "r²SCAN+rVV10 search for the stack's spacing in VASP, on 3×2 k-points (72 atoms): 1,285 s on 60 vCPUs (AMD EPYC).", "r²SCAN+rVV10 relaxation of the stack in VASP, on 3×2 k-points (72 atoms): 881 s on 60 vCPUs (AMD EPYC).", "r²SCAN+rVV10 energy and dipole of the stack in VASP, on 3×2 k-points (72 atoms): 965 s on 60 vCPUs (AMD EPYC).", "r²SCAN+rVV10 energy and dipole of the stack's lower sheet in VASP, on 3×2 k-points (36 atoms): 376 s on 60 vCPUs (Intel Xeon).", "r²SCAN+rVV10 energy and dipole of the stack's upper sheet in VASP, on 3×2 k-points (36 atoms): 330 s on 60 vCPUs (AMD EPYC)."]}